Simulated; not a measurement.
{"material": "amorphous Ti₀.₉Ta₀.₁O₂.₀₅ on monolayer MoSe₂", "family": "amorphous insulators on monolayer channels", "design": {"channel": "MoSe2", "host": "Ti", "guest": "Ta", "share": 0.1, "nitrogen": 0}, "what": "one cell of amorphous Ti₀.₉Ta₀.₁O₂.₀₅", "formula": "Ta4Ti31O72", "method": "Quenched from the melt with the learned potential PET-MAD, which also gave the vibrations, and relaxed with its cell in r²SCAN (our DFT code). The gap with vibrations is from one snapshot, so its difference from the gap at rest is noisy. A gap is at Γ. It passes over one filled level for every 20 anions, and up to as many empty ones that are spread over fewer than ten atoms. The number of empty levels that are passed over is 2 in r²SCAN, 2 in HSE06, and in dielectric-dependent PBE0 2 at rest and 3 in the snapshot. So those four gaps may not all end on the same level. With 2 empty levels passed over in each, and the same filled ones, the gaps would be 3.67, 4.87, 5.54 and 5.33 eV. Our DFT code is version 0.2.0, and VASP is version 6.6.1, in our patched build r10. PET-MAD gives forces in two ways, as the gradient of its energy and by a quicker direct prediction, which needn't agree with it. This cell was quenched with the gradient, and the glasses in the method's own check against measurements with the direct forces. The optical permittivity is from r²SCAN in VASP.", "check_against_measurements": {"summary": "This method failed its check, against 20 barriers for holes by photoemission on MoS₂ and WS₂ of one or more layers. A change of insulator was 1.31 eV off (root mean square), where 0.5 was allowed and predicting no change gives 1.28. The values were 1.0 eV off, and the worst, one each of TiO₂ and ZnO, 2.5 eV. Three changes of channel on silica were 0.95 eV off, against 0.57. Six conduction edges by internal photoemission were from 0.4 eV too low to 1.4 eV too high. These figures are from before hydrogen was tethered to the anions in the melt. The channel's gap, which the barrier for electrons subtracts, is unchecked, as are the density, the permittivity and the bonds.", "properties": {}}, "caveats": ["By our own rule, a cell is partly crystallised if its cations' strongest Bragg peak is over half a perfect crystal's. Glassy ones have 0.15 to 0.4 of it, and some lie between.", "The hybrid's gaps of these glasses can miss those of real films by about 2 eV either way. Silica's is 9.9 eV against a measured 8.9 (Afanas'ev and Stesmans, 2000)."], "quench_ps": 14.4, "partly_crystallised": false, "density_g_cm3": 3.523, "optical_permittivity_zz": 4.166, "gap_ev": {"r2scan": 3.671, "hse06": 4.87, "dielectric_dependent_pbe0": 5.541, "dielectric_dependent_pbe0_with_vibrations": 5.346}, "cations": {"Ta": {"anions_around": 5.75, "median_bond_angstrom": 1.985}, "Ti": {"anions_around": 4.774, "median_bond_angstrom": 1.854}}, "largest_force_left_ev_angstrom": 0.028, "structure_from_learned_potential": {"lattice_angstrom": [[11.643, 0.0, 0.0], [0.0, 11.643, 0.0], [0.0, 0.0, 11.643]], "sites_fractional": [["O", 0.2781, 0.4208, 0.0919], ["O", 0.7255, 0.5431, 0.1146], ["O", 0.4333, 0.9779, 0.2709], ["O", 0.9523, 0.1699, 0.7687], ["O", 0.8766, 0.7116, 0.5931], ["O", 0.6066, 0.5026, 0.8902], ["Ti", 0.9421, 0.9522, 0.0758], ["Ti", 0.8575, 0.5682, 0.6779], ["Ti", 0.7089, 0.8109, 0.8071], ["Ti", 0.1223, 0.1266, 0.2082], ["Ti", 0.3409, 0.3809, 0.6067], ["Ti", 0.0186, 0.6818, 0.0544], ["Ti", 0.1854, 0.171, 0.4561], ["O", 0.8603, 0.6801, 0.0438], ["O", 0.0007, 0.0239, 0.202], ["O", 0.281, 0.1705, 0.9076], ["Ti", 0.4399, 0.2243, 0.8233], ["O", 0.7551, 0.2305, 0.8689], ["O", 0.8144, 0.1078, 0.3065], ["Ti", 0.3124, 0.4509, 0.2384], ["O", 0.9976, 0.5302, 0.7167], ["O", 0.161, 0.2184, 0.0848], ["Ti", 0.5056, 0.7873, 0.577], ["Ta", 0.8319, 0.4044, 0.1004], ["O", 0.5838, 0.7943, 0.7144], ["O", 0.2564, 0.0656, 0.5606], ["O", 0.3949, 0.6801, 0.5541], ["O", 0.0608, 0.9116, 0.6262], ["O", 0.785, 0.5389, 0.5156], ["O", 0.7696, 0.4349, 0.7104], ["Ti", 0.5113, 0.2899, 0.4027], ["Ti", 0.9105, 0.8834, 0.6053], ["O", 0.7967, 0.6643, 0.3091], ["Ti", 0.2344, 0.3143, 0.9841], ["O", 0.471, 0.1413, 0.4749], ["O", 0.5141, 0.1334, 0.9368], ["O", 0.1904, 0.7329, 0.6983], ["O", 0.6764, 0.9577, 0.8547], ["Ti", 0.5322, 0.0032, 0.8634], ["O", 0.4491, 0.6308, 0.9827], ["O", 0.6051, 0.7524, 0.1679], ["O", 0.0946, 0.6733, 0.1909], ["O", 0.221, 0.0748, 0.318], ["Ti", 0.1284, 0.5188, 0.8173], ["O", 0.8542, 0.0321, 0.5819], ["O", 0.6339, 0.734, 0.4972], ["O", 0.1646, 0.6518, 0.4569], ["O", 0.0286, 0.8354, 0.023], ["Ta", 0.428, 0.5071, 0.8652], ["O", 0.0662, 0.6034, 0.9317], ["O", 0.8284, 0.0355, 0.003], ["Ta", 0.4922, 0.7661, 0.049], ["O", 0.0832, 0.2454, 0.3083], ["O", 0.9726, 0.4441, 0.4278], ["Ti", 0.5388, 0.0251, 0.3657], ["O", 0.6552, 0.738, 0.9523], ["O", 0.6686, 0.3368, 0.3884], ["O", 0.2765, 0.5607, 0.8568], ["O", 0.8416, 0.8646, 0.7434], ["O", 0.3573, 0.8885, 0.6466], ["O", 0.8116, 0.4468, 0.9399], ["Ti", 0.726, 0.2324, 0.2695], ["O", 0.9715, 0.4707, 0.1547], ["O", 0.2292, 0.8241, 0.3179], ["O", 0.1342, 0.3775, 0.8827], ["O", 0.3633, 0.8093, 0.1331], ["O", 0.9228, 0.2751, 0.031], ["Ti", 0.9221, 0.1658, 0.6131], ["Ti", 0.4046, 0.0378, 0.5891], ["Ti", 0.2034, 0.8884, 0.6948], ["Ti", 0.8199, 0.3981, 0.447], ["O", 0.4193, 0.3472, 0.2916], ["O", 0.1688, 0.4706, 0.3002], ["Ti", 0.2459, 0.6385, 0.5861], ["Ti", 0.0272, 0.3983, 0.2939], ["O", 0.4369, 0.4936, 0.7113], ["Ti", 0.2015, 0.6681, 0.3046], ["O", 0.3403, 0.6017, 0.2621], ["Ti", 0.8156, 0.9511, 0.3166], ["O", 0.3406, 0.2644, 0.7014], ["O", 0.3918, 0.3571, 0.9175], ["O", 0.2091, 0.948, 0.8382], ["Ti", 0.1905, 0.0504, 0.9554], ["O", 0.2576, 0.3, 0.4874], ["O", 0.4676, 0.8871, 0.9452], ["Ti", 0.6959, 0.3703, 0.8236], ["O", 0.713, 0.2909, 0.1258], ["O", 0.7886, 0.6481, 0.804], ["O", 0.4717, 0.3805, 0.5183], ["O", 0.8401, 0.2842, 0.546], ["O", 0.5037, 0.9326, 0.5025], ["O", 0.8579, 0.8555, 0.4395], ["O", 0.0523, 0.1678, 0.5325], ["Ti", 0.2965, 0.9225, 0.2234], ["O", 0.5621, 0.3027, 0.774], ["O", 0.2231, 0.4929, 0.6406], ["O", 0.221, 0.0023, 0.1042], ["Ti", 0.7551, 0.706, 0.1698], ["Ti", 0.7791, 0.6984, 0.4636], ["Ta", 0.8904, 0.1625, 0.9216], ["O", 0.8348, 0.8652, 0.1786], ["O", 0.8518, 0.3485, 0.2814], ["O", 0.6661, 0.9377, 0.3329], ["O", 0.5841, 0.1623, 0.2935], ["O", 0.4648, 0.0747, 0.7328], ["O", 0.0345, 0.0634, 0.965], ["Ti", 0.7303, 0.5931, 0.9454]]}, "structure_after_r2scan": {"lattice_angstrom": [[11.55, -0.092, -0.408], [-0.092, 11.577, 0.157], [-0.408, 0.157, 11.861]], "sites_fractional": [["O", 0.275, 0.4551, 0.0957], ["O", 0.7464, 0.5395, 0.1123], ["O", 0.4291, 0.9735, 0.2704], ["O", 0.9438, 0.1681, 0.7731], ["O", 0.8699, 0.7161, 0.6042], ["O", 0.6124, 0.5122, 0.887], ["Ti", 0.9402, 0.9523, 0.0841], ["Ti", 0.8532, 0.5671, 0.6832], ["Ti", 0.7062, 0.8172, 0.801], ["Ti", 0.1345, 0.1301, 0.2207], ["Ti", 0.3509, 0.3873, 0.608], ["Ti", 0.0249, 0.6971, 0.0507], ["Ti", 0.18, 0.1641, 0.4649], ["O", 0.8656, 0.6932, 0.039], ["O", 0.0039, 0.0348, 0.1979], ["O", 0.2449, 0.1873, 0.9131], ["Ti", 0.4041, 0.2201, 0.8436], ["O", 0.7428, 0.2267, 0.8614], ["O", 0.8165, 0.1067, 0.3084], ["Ti", 0.3128, 0.4634, 0.2434], ["O", 0.9968, 0.5251, 0.7222], ["O", 0.1861, 0.2429, 0.1252], ["Ti", 0.5304, 0.779, 0.5527], ["Ta", 0.8355, 0.3914, 0.1038], ["O", 0.6091, 0.7624, 0.689], ["O", 0.2533, 0.0356, 0.5689], ["O", 0.3977, 0.6987, 0.5299], ["O", 0.0552, 0.9157, 0.6378], ["O", 0.7963, 0.5378, 0.5186], ["O", 0.7532, 0.4397, 0.714], ["Ti", 0.5154, 0.2921, 0.4101], ["Ti", 0.9044, 0.887, 0.6131], ["O", 0.8122, 0.6588, 0.3117], ["Ti", 0.2281, 0.3323, 0.007], ["O", 0.4722, 0.1381, 0.4689], ["O", 0.4473, 0.0858, 0.9218], ["O", 0.2166, 0.7526, 0.6798], ["O", 0.6352, 0.955, 0.8164], ["Ti", 0.4824, 0.9771, 0.8213], ["O", 0.446, 0.6021, 0.9731], ["O", 0.6166, 0.7365, 0.1521], ["O", 0.0782, 0.6608, 0.1916], ["O", 0.224, 0.0782, 0.3368], ["Ti", 0.1173, 0.5165, 0.8406], ["O", 0.8476, 0.0345, 0.5782], ["O", 0.6396, 0.7255, 0.4648], ["O", 0.1577, 0.6801, 0.4486], ["O", 0.0456, 0.852, 0.0381], ["Ta", 0.4377, 0.4792, 0.8569], ["O", 0.0834, 0.629, 0.9341], ["O", 0.8241, 0.0188, 0.9878], ["Ta", 0.4995, 0.742, 0.0237], ["O", 0.0808, 0.2373, 0.3271], ["O", 0.9806, 0.4464, 0.4292], ["Ti", 0.5364, 0.0248, 0.367], ["O", 0.6554, 0.7357, 0.9392], ["O", 0.6727, 0.3393, 0.3885], ["O", 0.2715, 0.5229, 0.8367], ["O", 0.8401, 0.8749, 0.7509], ["O", 0.3942, 0.912, 0.69], ["O", 0.8099, 0.4403, 0.9423], ["Ti", 0.7235, 0.2326, 0.275], ["O", 0.9828, 0.4464, 0.1571], ["O", 0.2233, 0.8255, 0.2803], ["O", 0.1014, 0.3846, 0.9215], ["O", 0.3796, 0.7976, 0.1092], ["O", 0.9106, 0.2605, 0.0342], ["Ti", 0.9238, 0.1652, 0.6186], ["Ti", 0.4126, 0.0434, 0.5884], ["Ti", 0.2127, 0.9086, 0.6865], ["Ti", 0.8279, 0.4012, 0.4469], ["O", 0.4218, 0.3595, 0.3009], ["O", 0.1743, 0.4706, 0.3098], ["Ti", 0.2543, 0.6524, 0.5709], ["Ti", 0.0331, 0.3912, 0.304], ["O", 0.4402, 0.5046, 0.7046], ["Ti", 0.1948, 0.6702, 0.3032], ["O", 0.3381, 0.6135, 0.274], ["Ti", 0.8111, 0.9498, 0.3184], ["O", 0.3169, 0.2974, 0.7267], ["O", 0.3836, 0.3461, 0.9497], ["O", 0.2122, 0.9581, 0.8302], ["Ti", 0.1844, 0.0494, 0.9506], ["O", 0.2729, 0.2777, 0.4986], ["O", 0.4561, 0.8464, 0.9092], ["Ti", 0.6895, 0.3737, 0.8303], ["O", 0.7078, 0.2851, 0.13], ["O", 0.8028, 0.6481, 0.8096], ["O", 0.4869, 0.3671, 0.5328], ["O", 0.8471, 0.2897, 0.551], ["O", 0.5104, 0.9331, 0.5081], ["O", 0.8613, 0.8554, 0.4433], ["O", 0.0581, 0.1667, 0.5538], ["Ti", 0.3114, 0.9042, 0.1895], ["O", 0.5309, 0.3259, 0.8213], ["O", 0.2403, 0.4978, 0.5842], ["O", 0.2304, 0.0155, 0.1027], ["Ti", 0.7668, 0.6983, 0.1694], ["Ti", 0.7902, 0.6966, 0.4592], ["Ta", 0.8811, 0.1557, 0.9184], ["O", 0.8382, 0.8663, 0.1853], ["O", 0.8522, 0.348, 0.2856], ["O", 0.6616, 0.9364, 0.3329], ["O", 0.5808, 0.1639, 0.2985], ["O", 0.4597, 0.1193, 0.7139], ["O", 0.0337, 0.0723, 0.9712], ["Ti", 0.7452, 0.596, 0.9418]]}, "run_times": ["r²SCAN and HSE06 on the channel in our DFT code, 2 runs (3 to 12 atoms): 10 to 58 s each on 16 vCPUs (AMD EPYC).", "melt and quench of the film with PET-MAD, 16 runs (134 atoms): 2,154 to 2,543 s each on 4 vCPUs (AMD EPYC, Intel Xeon).", "relaxation of the sheet on the film with PET-MAD and D3, 16 runs (170 atoms): 380 to 1,174 s each on 4 vCPUs (AMD EPYC, Intel Xeon).", "r²SCAN+rVV10 relaxation of the stack in our DFT code, 16 runs (170 atoms): 89 to 233 s each on 16 vCPUs (AMD EPYC, Intel Xeon).", "melt, quench and vibrations of the glass with PET-MAD, on its energy's gradient, 6 runs (107 atoms): 3,656 to 4,447 s each on 4 vCPUs (AMD EPYC).", "r²SCAN relaxation of the glass in our DFT code, 6 runs (107 atoms): 217 to 1,549 s each on 16 vCPUs (AMD EPYC, Intel Xeon).", "levels of the glass in our DFT code, once with HSE06 and twice with dielectric-dependent PBE0, 6 runs (107 atoms): 373 to 1,463 s each on 16 vCPUs (AMD EPYC, Intel Xeon)."]}